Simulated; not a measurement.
{"formula": "Hf4V2C3S3", "space_group": "C2/c", "property": "relaxed structure and formation energy", "method": {"name": "r²SCAN", "program": "dft", "known_error": "On magnetic metals in our tests, it missed measured formation enthalpies by 0.08 eV per atom and volumes by 2% on average. Its competing phases and elements may have used any of our builds. Put on one zero, their energies agreed within 0.13 meV per atom in nine of ten, but about one magnetic run in fifty ended in another state."}, "notes": ["A learned potential took the relaxation's first steps, and DFT finished it. No distortion of lower symmetry was looked for, except any that an order of spins or orbitals brings, so the crystal may be unstable against one.", "The values with spin–orbit coupling rest on a further run, with no atom moved and the spins started along c. All the others leave it out.", "The hull is built from a list of measured and predicted phases of these elements, in the same method. Most of those were relaxed by a learned potential and then loosely by DFT, which in a few left the potential's cell as it was.", "In our tests the cohesive energies of 22 transition metals missed by 0.4 eV per atom on average, and a compound carries its elements' errors in proportion.", "The states at the Fermi level are averaged over about 0.1 eV.", "A label such as Hf1 counts that element's sites, in the structure's order.", "Our list of phases has no other structure of this formula, so none was compared.", "r²SCAN can give a metal moments that are too large, or that the real one lacks, and can choose the wrong order."], "structure": {"cell": {"a": 9.976, "b": 5.729, "c": 12.138, "beta": 105.79}, "sites": [["Hf", "8f", 0.1168, 0.0864, 0.1016], ["Hf", "8f", 0.2178, 0.0814, 0.3986], ["V", "8f", 0.0504, 0.4178, 0.9093], ["C", "4c", 0.25, 0.25, 0], ["C", "8f", 0.0827, 0.2535, 0.4997], ["S", "4e", 0, 0.8977, 0.25], ["S", "8f", 0.157, 0.4261, 0.2491]], "relaxed_in": "r²SCAN", "before_relaxation": {"source": "a calculated one from the Open Quantum Materials Database", "space_group": "C2/c", "cell": {"a": 9.888, "b": 5.712, "c": 12.153, "beta": 105.41}, "sites": [["Hf", "8f", 0.1173, 0.0827, 0.1031], ["Hf", "8f", 0.2155, 0.083, 0.3969], ["V", "8f", 0.0569, 0.4149, 0.9151], ["C", "4c", 0.25, 0.25, 0], ["C", "8f", 0.0813, 0.2565, 0.5], ["S", "4e", 0, 0.8934, 0.25], ["S", "8f", 0.1561, 0.427, 0.2503]]}}, "values": {"formation_energy_eV_per_atom": -1.239, "energy_above_hull_meV_per_atom": 80, "cohesive_energy_eV_per_atom": 6.78, "band_gap_eV": 0.0, "states_at_fermi_level_per_eV_per_atom": 0.27, "unenhanced_sommerfeld_coefficient_mJ_per_K2_per_mol_of_atoms": 0.64, "density_g_per_cm3": 9.43, "volume_Å3_per_atom": 13.91, "magnetic_order": "antiferromagnetic", "kind_of_order_is_decided_in_this_method": true, "net_moment_μB_per_formula_unit": 0.0, "formation_energy_with_spin_orbit_eV_per_atom": -1.237, "band_gap_with_spin_orbit_eV": 0.0, "states_at_fermi_level_with_spin_orbit_per_eV_per_atom": 0.27, "dimensions_of_bonding": 3, "is_polar": false, "nearest_neighbours_Å": {"V–C": 2.16, "Hf–C": 2.24, "V–S": 2.57}, "neighbours": {"Hf1 and Hf2": "3 C at 2.24 to 2.28 Å, 3 S at 2.60 to 2.64 Å, 4 V at 2.94 to 3.36 Å and 6 Hf at 3.06 to 3.47 Å [HfC₃S₃ octahedron, angles 81 to 95°]", "V": "3 C (2 at 2.16 and 1 at 2.22 Å), 3 S (1 at 2.57, 1 at 2.59 and 1 at 2.62 Å), 1 V at 2.82 Å and 8 Hf at 2.94 to 3.36 Å [VC₃S₃ octahedron, angles 74 to 99°]", "C1": "2 V at 2.22 Å and 4 Hf (2 at 2.24 and 2 at 2.25 Å)", "C2": "2 V at 2.16 Å and 4 Hf (2 at 2.25 and 2 at 2.28 Å)", "S1 and S2": "2 V at 2.57 to 2.62 Å and 4 Hf at 2.60 to 2.64 Å"}, "lowest_mixture_of_other_formulas": [{"formula": "Hf2CS", "space_group": "P6_3/mmc", "share_of_atoms": 0.63, "formation_energy_eV_per_atom": -1.489, "structure_is_from": "the Materials Project"}, {"formula": "V6C5", "space_group": "P3_112", "share_of_atoms": 0.204, "formation_energy_eV_per_atom": -0.662, "structure_is_from": "the Materials Project"}, {"formula": "VS", "space_group": "P6_3/mmc", "share_of_atoms": 0.111, "formation_energy_eV_per_atom": -1.319, "structure_is_from": "the Materials Project"}, {"formula": "HfS2", "space_group": "P-3m1", "share_of_atoms": 0.056, "formation_energy_eV_per_atom": -1.804, "structure_is_from": "the Materials Project"}], "energy_above_that_mixture_meV_per_atom": 80}, "notes_on_the_results": {"notes": ["Through its 3 C and 3 S, each Hf shares a face with 1 Hf, edges with 5 Hf and 4 V, and corners with 5 Hf (Hf–C/S–Hf 131 to 180°) and 4 V. Through its 3 C and 3 S, V shares a face with 1 V, edges with 8 Hf and 1 V, and corners with 8 Hf and 1 V (V–C–V 180°).", "The formation energy is relative to hcp Hf, bcc V, graphite and orthorhombic S₈."]}, "run_times": {"relaxation_and_ground_state": ["The learned potential PET-OMat, first guess at the structure, which DFT may not use (24 atoms): 7 s on 4 vCPUs (Intel Xeon).", "r²SCAN single point (24 atoms, 32 k-points, spin-polarised): 87 s on 4 vCPUs (Intel Xeon).", "r²SCAN single point, 17 runs: from 27 s (24 atoms, 144 k-points, light settings) to 3.1 min (48 atoms, 96 k-points, spin-polarised, light settings) on 16 vCPUs (Intel Xeon), summing to 25 min.", "r²SCAN relaxation, 4 runs: from 40 s (24 atoms, 120 k-points, 7 steps) to 3.2 min (24 atoms, 120 k-points, spin-polarised, 7 steps) on 16 vCPUs (Intel Xeon), summing to 8.9 min.", "r²SCAN single point with band energies (48 atoms, 144 k-points, bands at 119 k-points, spin-polarised): 4.5 min on 16 vCPUs (Intel Xeon).", "r²SCAN single point with density of states (48 atoms, 45 k-points, 360-point k-mesh for the density of states, spin-polarised): 3.2 min on 16 vCPUs (Intel Xeon).", "r²SCAN+SOC single point with density of states (48 atoms, 45 k-points, 360-point k-mesh for the density of states): 15 min on 16 vCPUs (Intel Xeon).", "Together these used 15 vCPU-hours."]}}